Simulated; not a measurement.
{"formula": "CrRh4AgGa2", "space_group": "P4/mmm", "property": "plasma frequency and Fermi velocity", "method": {"name": "r²SCAN", "program": "The DFT code and BoltzTraP2 26.3.1", "known_error": "In our tests on 28 metals, its plasma frequencies missed the measured ones by 13% in the median and were mostly too high, most of all in the magnets Fe and FeSn, at 1.7 and 2.6 times the measured."}, "notes": ["BoltzTraP2 interpolated the bands from 231 irreducible k-points. The sums over the Fermi surface are at 300 K, without spin–orbit coupling. The plasma frequency is Drude's, unscreened. All electrons are taken to have one mean free path λ, which isn't calculated. Correlations that make electrons heavier are left out.", "These are the figures of the magnetic order that is given, and can change much with that order.", "The remaining notes are on the crystal's structure and ground state.", "r²SCAN puts the magnetic metals Cr, Fe and Co too low in energy beside many of their compounds, so one that has been made can seem unstable, most of all where that element is among its competing phases.", "r²SCAN can give a metal moments that are too large, or that the real one lacks, and can choose the wrong order."], "structure": {"cell": {"a": 4.224, "c": 6.286}, "sites": [["Cr", "1a", 0, 0, 0], ["Rh", "4i", 0, 0.5, 0.2347], ["Ag", "1d", 0.5, 0.5, 0.5], ["Ga", "1b", 0, 0, 0.5], ["Ga", "1c", 0.5, 0.5, 0]], "relaxed_in": "r²SCAN", "starting_structure": "a calculated one from the Open Quantum Materials Database"}, "values": {"plasma_frequency_eV": 2.98, "rms_fermi_velocity_1e5_m_per_s": 3.92, "resistivity_times_mean_free_path_1e-16_ohm_m2": 24.7, "lowest_plasma_frequency_eV": 2.86, "highest_plasma_frequency_eV": 3.04, "resistivity_times_mean_free_path_along_best_axis_1e-16_ohm_m2": 24.3, "resistivity_times_mean_free_path_along_worst_axis_1e-16_ohm_m2": 24.9}, "ground_state": {"method": "r²SCAN", "program": "dft", "energy_above_hull_meV_per_atom": 73, "magnetic_order": "antiferromagnetic"}, "notes_on_the_results": {"notes": ["The plasma frequency is 3.04 eV in the ab plane and 2.86 along c, with a root mean square of 2.98. On their own k-mesh, these sums have 0.31 states per eV and atom at the Fermi level.", "The resistivity times λ is 24.9 × 10⁻¹⁶ Ω m² in the ab plane and 24.3 along c, with a harmonic mean of 24.7."]}, "run_times": {"this_property": ["r²SCAN single point with band energies, 5 runs (16 atoms, 392 k-points, spin-polarised): from 26 s (bands at 100 k-points) to 75 s (bands at 320 k-points) on 16 vCPUs, summing to 3.8 min.", "BoltzTraP2, band interpolation and Boltzmann transport, 3 runs (16 atoms, 24 bands): from 8 s (45 irreducible k-points) to 9 s (231 irreducible k-points) on 4 vCPUs (AMD EPYC), summing to 25 s.", "Together these used 62 vCPU-minutes."]}}